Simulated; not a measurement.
{"formula": "GdCoSi", "space_group": "P4/nmm", "property": "surface energy and work function", "of": {"face": "(1 0 3)", "termination": "Gd0.5Si0.5 (out of GdCoSi), with 0.5 Co (out of GdCoSi) at 1.01 Å, GdCo0.5Si (out of GdCoSi) at 1.99 Å, Gd0.5CoSi0.5 (out of GdCoSi) at 3.00 Å and GdCoSi at 3.98 Å beneath it as cut"}, "method": {"name": "r²SCAN on a slab", "program": "dft", "known_error": "In our r²SCAN tests on four faces of Fe and Ni, work functions were 0.25 to 1.0 eV too low, and Fe's mean surface energy matched measurement; other magnets' are untested."}, "notes": ["The slab was started in the crystal's magnetic order, and no other was tried at the face.", "The surface stress is rough: in our test on one face of a metal, it went from 0.8 to 1.9 N/m with the mesh and the thickness.", "The moments are sizes, for each element's outermost atoms, however deep those lie. Each is within a sphere whose radius is about 0.4 of its atom's shortest bond, so a change in that bond at the face changes the value by that alone.", "The cut isn't flat, but goes round some atoms.", "The slab is bare and stoichiometric. A learned potential (PET-OMat, with Tb for Gd) chose its cut and starting positions, from which r²SCAN relaxed it, with its middle held. A reconstruction may have been missed, and no other thickness was tried.", "The remaining notes are on the crystal's structure and ground state.", "r²SCAN can choose the wrong magnetic order in a metal."], "values": {"surface_energy_J_per_m2": 1.35, "work_function_eV": 3.29, "tensile_surface_stress_averaged_over_directions_N_per_m": 0.2, "outer_atoms_move_out_from_slab_middle_A": {"Gd": -0.11, "Si": -0.13}, "moment_within_spheres_of_topmost_atoms_μB": {"Gd": 7.04}, "their_moment_within_spheres_in_the_crystal_μB": {"Gd": 7.21}}, "structure": {"origin_choice": 2, "cell": {"a": 3.897, "c": 6.926}, "sites": [["Gd", "2c", 0.25, 0.25, 0.3276], ["Co", "2a", 0.75, 0.25, 0], ["Si", "2c", 0.25, 0.25, 0.8231]], "relaxed_in": "r²SCAN", "starting_structure": "a calculated one from the Materials Project", "slab": {"atoms": 72, "thickness_A": 11.9, "surface_cell": {"a": 3.9, "b": 27.18, "gamma": 90.0}}}, "ground_state": {"method": "r²SCAN", "program": "dft", "energy_above_hull_meV_per_atom": 0, "magnetic_order": "antiferromagnetic"}, "notes_on_the_results": {"notes": ["The cut breaks 18.9 Gd–Gd (3.65 Å), 18.9 Gd–Si (2.95 to 3.43 Å), 3.8 Co–Co (2.76 Å), 3.8 Co–Si (2.30 Å) and 3.8 Gd–Co (2.99 Å) bonds per nm², for the two new faces together."]}, "run_times": {"this_property": ["The learned potential PET-OMat, first guess at the structure, which DFT may not use (12 atoms): 11 s on 4 vCPUs (AMD EPYC).", "The learned potential PET-OMat, screening and relaxations of candidate slabs, 2 runs (at most 96 atoms): 83 s (1 face) and 99 s (12 faces) on 16 vCPUs.", "r²SCAN relaxation in a fixed cell (12 atoms, 100 k-points, spin-polarised, cell with vacuum, 6 steps): 58 s on 4 vCPUs (Intel Xeon 6975P-C).", "r²SCAN single point, 2 runs (12 atoms, spin-polarised): 63 s (196 k-points, cell with vacuum) and 80 s (980 k-points) on 4 vCPUs (Intel Xeon).", "r²SCAN relaxation in a fixed cell (72 atoms, 20 k-points, spin-polarised, cell with vacuum, 6 steps): 12 min on 16 vCPUs (AMD EPYC).", "r²SCAN single point, 2 runs (spin-polarised): 64 s (12 atoms, 924 k-points) and 9.5 min (72 atoms, 28 k-points, cell with vacuum) on 16 vCPUs (AMD EPYC).", "Together these used 7.2 vCPU-hours.", "These runs were for 2 cuts of its faces together."]}}